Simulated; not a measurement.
{"formula": "PrMo2SbO9", "space_group": "C2/c", "property": "effective masses", "method": {"name": "r²SCAN without spin–orbit coupling or phonons, as the bare bands' conductivity masses, averaged over each edge's carriers at 300 K", "program": "Our DFT code and BoltzTraP2 26.3.1"}, "notes": ["A carrier's mass is the harmonic mean over directions.", "The distance to the next band is the least at one k-point, among the states within 0.1 eV of the edge.", "A density-of-states mass gives the effective density of states at 300 K, and can lie under the conductivity mass where a band isn't parabolic.", "Real 4f levels, which are left out, can lie within the gap, and then take the place of a band edge.", "Coordinates of k are in the reciprocal axes of the conventional cell.", "The remaining notes are on the crystal's structure and ground state.", "Pr is calculated as trivalent, with its 4f electrons held in the core, so their moment and levels are left out. Its PAW file is pslibrary's, regenerated with an added f projector that was set by agreement with VASP.", "Pr's filled 4f level can really lie above the anions' bands, and narrow the gap greatly.", "The gap in r²SCAN is usually too narrow, unless a real 4f level lies inside it.", "The ground state's values with spin–orbit coupling are our DFT code's without it, plus the changes that VASP finds in r²SCAN, since our DFT code can't add it with our PAW files that hold 4f electrons in the core."], "caution": "Some of these results are doubtful; see the notes after them.", "values": {"electron_mass_mₑ": 3.5, "electron_masses_by_direction_mₑ": {"along [10−1]": 2.7, "at 12° from [101]": 3.7, "along b": 4.5}, "electron_density_of_states_mass_mₑ": 3.8, "effective_density_of_conduction_states_at_300_K_per_cm3": 1.9e+20, "conduction_bottom_at": "near k = (0.42, 0, 0.15)", "distance_to_the_next_conduction_band_eV": 0.0, "hole_mass_mₑ": 12, "hole_masses_by_direction_mₑ": {"at 18° from c": 5.8, "at 18° from the normal to the bc plane": 20, "along b": 40}, "hole_density_of_states_mass_mₑ": 7.1, "effective_density_of_valence_states_at_300_K_per_cm3": 4.8e+20, "valence_top_at": "Γ", "distance_to_the_next_valence_band_eV": 0.0}, "structure": {"cell": {"a": 13.16, "b": 14.528, "c": 10.972, "beta": 123.58}, "sites": [["Pr", "4e", 0, 0.1239, 0.25], ["Pr", "4e", 0, 0.6747, 0.25], ["Mo", "8f", 0.155, 0.1053, 0.0282], ["Mo", "8f", 0.248, 0.1869, 0.6978], ["Sb", "8f", 0.1342, 0.4863, 0.5375], ["O", "8f", 0.0181, 0.4436, 0.599], ["O", "8f", 0.0785, 0.0179, 0.9013], ["O", "8f", 0.0869, 0.2108, 0.9437], ["O", "8f", 0.1239, 0.2618, 0.2815], ["O", "8f", 0.1429, 0.086, 0.1786], ["O", "8f", 0.1426, 0.1605, 0.5142], ["O", "8f", 0.1811, 0.2647, 0.7558], ["O", "8f", 0.1905, 0.4084, 0.9276], ["O", "8f", 0.2043, 0.4193, 0.1957]], "relaxed_in": "r²SCAN", "starting_structure": "a calculated one from the Materials Project"}, "ground_state": {"method": "r²SCAN", "program": "our DFT code", "energy_above_hull_meV_per_atom": 0, "magnetic_order_without_4f_moments": "none"}, "notes_on_the_results": {"on_the_method": {"known_error": "We have no test on bands as narrow as its electrons' and holes', whose masses depend strongly on the functional, and whose real carriers often hop as small polarons."}}, "run_times": {"this_property": ["Our DFT code, r²SCAN single point with band energies, 6 runs (52 atoms, 12 k-points): from 20 s (bands at 1 k-point) to 2.6 min (bands at 320 k-points) on 16 vCPUs, summing to 10 min.", "BoltzTraP2, band interpolation and Boltzmann transport (52 atoms, 14 bands, 383 irreducible k-points): 4 s on 4 vCPUs (Intel Xeon).", "Together these used 2.7 vCPU-hours."]}}